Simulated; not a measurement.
{"material": "amorphous SiO₂/largely crystalline HfO₂ with an oxide layer of 75% W and 25% Pb", "family": "dipole layers between amorphous silica and largely crystalline hafnia", "design": {"dopant": "Pb", "codopant": "W", "share": 75}, "added_cations_1e14_per_cm2": {"Pb": 1.81, "W": 5.44}, "method": "Learned potentials made this structure. NEP89 quenched the two films, and PET-MAD relaxed them, and then, with every mass set to 25 u, melted the middle of the stack at 5000 K, held it at 3200 K for 4.5 ps, cooled it to 1400 K in 9 ps and then to 100 K, and relaxed it. r²SCAN at 500 eV (PAW, Γ point, dipole correction) then relaxed it for up to 12 steps, towards 0.12 eV/Å. Atoms tagged 0 stayed where the potentials put them, and those tagged 2 moved as one body. The undoped stacks' and crystalline oxides' values were calculated beforehand in the DFT code, with the same PAW files. A threshold shift is the vacuum step of a blank, which is the same stack with a layer of HfO₂, less this stack's.", "check_against_measurements": "This method missed its check: for six elements, differences between mean shifts were 0.32 V off, where 0.25 was allowed and predicting no change gives 0.44. That supports a large change's direction, and not its size. The other quantities are unchecked. No measured shift was compared for Pb. No measured shift was compared for W.", "limits": "There is no silicon channel, gate metal or fixed charge, and the layer was put at the interface by hand. The potentials have no explicit long-range electrostatics. PET-MAD's energies favour large dipoles more than r²SCAN's do, so it probably exaggerates differences between layers. The slab's free faces can set its gap. The melt's height is fixed by an assumed volume for each oxide, which the added thickness mostly repeats.", "note": "This is one small glass. Its step scatters from glass to glass by 0.6 to 1.2 V, depending on the layer, so only the mean of many is a prediction. A state's shares are as the DFT code divides it among the atoms, and another division would give other shares.", "zero_of_the_shifts": "The blank only adds HfO₂ to HfO₂, which should shift nothing, yet its vacuum step lies 0.26 ± 0.05 V from that of the stack with no layer, for an unknown cause. So the zero of these shifts is unsure by about that much, and those from the blank were mostly more negative than the measured ones.", "threshold_shift_of_all_cells_V": {"mean": -0.523, "standard_error": 0.065, "cells": 128, "mean_from_the_stack_with_no_layer": -0.258}, "r2SCAN": {"vacuum_step_hafnia_less_silica_eV": -1.149, "slab_gap_eV": 3.628, "highest_filled_state_shares": {"Si": 0.0, "O": 0.95, "Hf": 0.05, "W": 0.0, "Pb": 0.0}, "lowest_empty_state_shares": {"Si": 0.0, "O": 0.39, "Hf": 0.03, "W": 0.54, "Pb": 0.03}, "threshold_shift_V": -0.099, "largest_force_left_eV_per_angstrom": 0.179, "dopants": {"Pb": {"effective_coordination_number": 4.81, "oxygen_bond_angstrom": 2.539, "share_of_its_oxygens_on_Si": 0.33, "share_of_its_oxygens_on_Hf": 0.33}, "W": {"effective_coordination_number": 4.06, "oxygen_bond_angstrom": 1.813, "share_of_its_oxygens_on_Si": 0.05, "share_of_its_oxygens_on_Hf": 0.36}}, "Si_O_Si_bridges": 47, "oxygens_on_one_Si": 2, "O_O_bonds": 0}, "structure_from_the_learned_potentials": {"cell_angstrom": [10.5, 10.5, 31.0], "elements": "Si O O O O O O Si O Si O O Si O Si Si O O O O O O O Si O Si Si Si O Si O O Si O Si O O O Si Si O O O O O O Si Si O O O O O O Si Si O O O O O Si Si O O O O Si O Si O Si Hf O O Hf O O Hf Hf Hf O O Hf O O Hf O O O O O O Hf Hf O O Hf O O O O O O O O Hf O O Hf O O Hf Hf O O Hf O O O O O O Hf O Hf O O O Hf O O O Hf Hf Hf Hf O O O O O Hf Hf O W O W O Pb O O O O O W O O O O O O Pb O O W O O O O W W", "tags": "1110101010101110100110010101011000111110100101100001110011010011010000012111122211122211212122121112111211122212212212112221211112122121212122221111111111111111111111111111", "positions_angstrom": [[7.468, 4.175, 12.207], [2.682, 10.244, 11.467], [3.236, 6.839, 17.813], [4.388, 4.452, 6.381], [2.283, 7.742, 12.218], [7.135, 4.186, 6.314], [1.983, 2.193, 12.055], [8.097, 5.47, 6.69], [6.97, 2.638, 12.47], [2.338, 1.19, 6.125], [6.381, 1.372, 10.145], [5.652, 2.505, 7.758], [5.777, 7.473, 9.892], [7.197, 6.688, 10.034], [10.253, 5.251, 12.414], [0.326, 8.301, 8.75], [8.219, 8.681, 12.089], [5.387, 7.601, 8.359], [7.51, 8.94, 7.292], [6.634, 0.049, 12.515], [3.806, 5.912, 13.122], [2.685, 3.723, 8.093], [7.8, 0.941, 7.883], [0.571, 2.574, 11.274], [9.202, 10.196, 5.737], [6.14, 1.439, 11.758], [0.176, 9.542, 6.068], [2.364, 6.603, 13.374], [9.549, 5.746, 5.989], [3.153, 1.305, 11.388], [9.841, 6.61, 11.64], [5.148, 8.707, 6.097], [6.307, 1.23, 8.53], [0.181, 9.492, 7.682], [1.746, 8.947, 11.315], [6.272, 5.208, 12.572], [9.5, 8.299, 9.694], [4.757, 6.633, 10.827], [7.36, 5.206, 9.396], [5.132, 10.328, 6.353], [0.33, 4.167, 11.391], [1.743, 5.409, 6.153], [5.978, 4.854, 8.595], [5.676, 1.057, 17.46], [0.517, 6.892, 7.96], [3.41, 1.801, 9.857], [5.166, 6.378, 12.4], [0.481, 6.482, 6.386], [0.49, 7.967, 5.6], [2.345, 2.781, 5.668], [3.814, 0.568, 5.808], [6.028, 8.937, 10.553], [1.599, 8.53, 9.753], [9.887, 1.681, 11.856], [2.765, 4.144, 6.523], [6.256, 7.944, 7.028], [7.73, 4.203, 10.592], [5.804, 7.833, 12.893], [8.501, 5.274, 8.265], [4.568, 1.53, 12.117], [6.557, 0.323, 5.69], [7.849, 10.387, 6.621], [6.61, 8.976, 12.067], [0.184, 9.188, 11.835], [1.267, 0.123, 5.496], [0.892, 2.399, 9.685], [5.297, 0.058, 7.979], [2.272, 2.344, 8.839], [1.971, 1.234, 7.709], [5.749, 4.013, 7.204], [7.004, 6.656, 6.41], [9.515, 8.13, 11.299], [9.975, 2.232, 25.069], [8.339, 3.632, 18.064], [7.097, 3.948, 21.816], [0.48, 5.78, 21.371], [4.599, 7.564, 21.314], [3.577, 3.98, 25.496], [2.135, 7.479, 23.974], [4.726, 5.728, 25.062], [3.132, 3.994, 20.213], [7.092, 0.531, 21.832], [5.899, 6.357, 17.263], [9.973, 5.731, 25.078], [5.975, 5.73, 23.477], [6.017, 0.478, 25.443], [0.42, 2.262, 21.428], [1.844, 3.972, 21.843], [8.826, 7.482, 25.504], [9.83, 4.01, 21.694], [8.829, 0.488, 25.504], [1.856, 0.549, 21.815], [8.826, 3.979, 25.499], [4.724, 9.226, 25.068], [0.613, 9.268, 21.338], [0.725, 9.224, 23.492], [5.649, 3.796, 17.538], [8.388, 4.004, 20.183], [8.467, 7.496, 17.981], [0.768, 3.982, 25.442], [7.117, 7.423, 21.82], [1.868, 5.75, 19.94], [7.098, 5.694, 19.899], [3.253, 9.228, 23.68], [9.862, 7.66, 21.295], [8.267, 0.832, 18.05], [3.135, 7.409, 19.876], [8.504, 2.232, 23.68], [0.769, 0.481, 25.442], [7.39, 7.481, 23.97], [9.609, 5.64, 19.82], [3.577, 7.479, 25.494], [9.976, 9.23, 25.079], [5.711, 5.719, 21.357], [8.504, 9.233, 23.693], [3.249, 5.729, 23.679], [8.368, 0.571, 20.145], [0.732, 2.23, 23.486], [4.586, 4.014, 21.7], [4.608, 0.297, 21.332], [0.723, 5.734, 23.49], [3.256, 2.228, 23.685], [6.018, 3.986, 25.442], [5.679, 2.226, 21.377], [3.578, 0.477, 25.498], [5.855, 9.193, 21.347], [1.713, 2.312, 19.837], [0.235, 6.137, 16.444], [2.081, 9.22, 19.936], [7.391, 0.482, 23.976], [1.856, 7.489, 21.821], [8.502, 5.732, 23.689], [6.017, 7.476, 25.438], [8.33, 7.313, 20.015], [7.388, 3.982, 23.97], [3.018, 0.652, 20.067], [4.724, 2.229, 25.075], [9.839, 0.422, 21.582], [5.978, 2.236, 23.492], [3.127, 0.54, 18.067], [0.767, 7.481, 25.452], [5.978, 9.225, 23.485], [2.139, 3.979, 23.97], [2.14, 0.478, 23.971], [0.154, 1.189, 16.827], [7.135, 7.554, 16.736], [4.567, 9.026, 19.068], [4.178, 5.301, 17.392], [4.418, 5.596, 19.725], [9.344, 0.274, 13.436], [6.997, 2.243, 19.832], [8.846, 4.605, 12.987], [9.596, 2.301, 19.865], [1.036, 5.64, 13.357], [3.0, 4.071, 18.093], [0.858, 7.628, 15.839], [3.827, 9.492, 16.058], [6.264, 9.107, 16.853], [7.624, 7.145, 15.147], [7.334, 9.218, 19.97], [7.418, 2.447, 15.81], [9.893, 9.775, 19.29], [0.414, 3.309, 17.81], [3.846, 5.1, 15.744], [2.408, 7.277, 14.854], [4.57, 10.069, 17.486], [10.336, 8.168, 14.559], [0.735, 8.958, 17.114], [8.814, 9.601, 16.134], [4.253, 2.298, 19.929], [6.948, 2.544, 17.449], [9.757, 10.28, 17.431]]}, "structure_after_r2SCAN": {"cell_angstrom": [10.5, 10.5, 31.0], "elements": "Si O O O O O O Si O Si O O Si O Si Si O O O O O O O Si O Si Si Si O Si O O Si O Si O O O Si Si O O O O O O Si Si O O O O O O Si Si O O O O O Si Si O O O O Si O Si O Si Hf O O Hf O O Hf Hf Hf O O Hf O O Hf O O O O O O Hf Hf O O Hf O O O O O O O O Hf O O Hf O O Hf Hf O O Hf O O O O O O Hf O Hf O O O Hf O O O Hf Hf Hf Hf O O O O O Hf Hf O W O W O Pb O O O O O W O O O O O O Pb O O W O O O O W W", "tags": "1110101010101110100110010101011000111110100101100001110011010011010000012111122211122211212122121112111211122212212212112221211112122121212122221111111111111111111111111111", "positions_angstrom": [[7.468, 4.271, 12.236], [2.685, 10.289, 11.443], [2.592, 7.38, 17.583], [4.388, 4.452, 6.381], [2.278, 7.796, 12.194], [7.135, 4.186, 6.314], [2.034, 2.255, 12.052], [8.097, 5.47, 6.69], [6.956, 2.732, 12.472], [2.338, 1.19, 6.125], [6.401, 1.423, 10.139], [5.652, 2.505, 7.758], [5.776, 7.511, 9.897], [7.193, 6.724, 10.01], [10.286, 5.33, 12.455], [0.326, 8.301, 8.75], [8.216, 8.697, 12.067], [5.387, 7.601, 8.359], [7.51, 8.94, 7.292], [6.679, 0.119, 12.48], [3.807, 6.103, 13.243], [2.685, 3.723, 8.093], [7.8, 0.941, 7.883], [0.61, 2.644, 11.304], [9.202, 10.196, 5.737], [6.164, 1.512, 11.753], [0.176, 9.542, 6.068], [2.333, 6.78, 13.463], [9.549, 5.746, 5.989], [3.176, 1.344, 11.382], [9.869, 6.665, 11.647], [5.148, 8.707, 6.097], [6.307, 1.23, 8.53], [0.181, 9.492, 7.682], [1.744, 8.998, 11.294], [6.272, 5.316, 12.606], [9.495, 8.31, 9.678], [4.759, 6.692, 10.855], [7.355, 5.234, 9.396], [5.132, 10.328, 6.353], [0.403, 4.244, 11.461], [1.743, 5.409, 6.153], [5.978, 4.854, 8.595], [5.291, 1.584, 17.501], [0.517, 6.892, 7.96], [3.426, 1.813, 9.84], [5.149, 6.484, 12.441], [0.481, 6.482, 6.386], [0.49, 7.967, 5.6], [2.345, 2.781, 5.668], [3.814, 0.568, 5.808], [6.048, 8.988, 10.524], [1.601, 8.554, 9.736], [9.928, 1.771, 11.897], [2.765, 4.144, 6.523], [6.256, 7.944, 7.028], [7.737, 4.283, 10.624], [5.78, 7.954, 12.883], [8.501, 5.274, 8.265], [4.593, 1.557, 12.109], [6.557, 0.323, 5.69], [7.849, 10.387, 6.621], [6.625, 9.051, 12.039], [0.182, 9.24, 11.801], [1.267, 0.123, 5.496], [0.912, 2.459, 9.705], [5.297, 0.058, 7.979], [2.272, 2.344, 8.839], [1.971, 1.234, 7.709], [5.749, 4.013, 7.204], [7.004, 6.656, 6.41], [9.522, 8.173, 11.285], [9.453, 2.954, 25.056], [7.802, 4.283, 18.053], [6.585, 4.638, 21.762], [-0.033, 6.509, 21.35], [4.105, 8.304, 21.175], [3.055, 4.702, 25.482], [1.612, 8.201, 23.961], [4.203, 6.451, 25.048], [2.615, 4.728, 20.226], [6.584, 1.25, 21.826], [5.316, 6.932, 17.065], [9.451, 6.453, 25.064], [5.453, 6.452, 23.464], [5.495, 1.2, 25.43], [-0.104, 2.975, 21.423], [1.329, 4.691, 21.834], [8.303, 8.204, 25.491], [9.317, 4.74, 21.655], [8.306, 1.21, 25.49], [1.358, 1.27, 21.791], [8.304, 4.702, 25.486], [4.202, 9.948, 25.054], [0.133, 9.959, 21.302], [0.202, 9.946, 23.479], [5.099, 4.38, 17.586], [7.89, 4.727, 20.135], [7.834, 8.262, 17.963], [0.246, 4.704, 25.429], [6.613, 8.132, 21.812], [1.353, 6.467, 19.902], [6.594, 6.439, 19.871], [2.73, 9.95, 23.667], [9.352, 8.352, 21.338], [7.948, 1.4, 18.029], [2.636, 8.1, 19.738], [7.982, 2.954, 23.667], [0.246, 1.203, 25.429], [6.868, 8.203, 23.957], [9.1, 6.376, 19.784], [3.055, 8.201, 25.481], [9.454, 9.952, 25.066], [5.199, 6.457, 21.308], [7.981, 9.955, 23.68], [2.727, 6.451, 23.665], [7.899, 1.234, 20.125], [0.209, 2.952, 23.473], [4.087, 4.773, 21.673], [4.121, 0.94, 21.178], [0.201, 6.456, 23.477], [2.734, 2.95, 23.672], [5.496, 4.708, 25.429], [5.205, 2.943, 21.345], [3.055, 1.199, 25.485], [5.384, 9.902, 21.394], [1.186, 3.039, 19.816], [0.065, 6.644, 16.48], [1.658, 9.936, 19.92], [6.869, 1.204, 23.962], [1.352, 8.2, 21.793], [7.98, 6.454, 23.676], [5.495, 8.198, 25.425], [7.843, 8.06, 20.008], [6.866, 4.704, 23.957], [2.501, 1.403, 20.034], [4.202, 2.951, 25.061], [9.342, 1.123, 21.58], [5.456, 2.958, 23.478], [2.752, 1.171, 18.063], [0.245, 8.203, 25.439], [5.456, 9.947, 23.472], [1.617, 4.701, 23.956], [1.618, 1.2, 23.958], [-0.012, 1.69, 17.076], [6.586, 8.149, 16.643], [4.029, 9.404, 18.672], [3.644, 5.825, 17.329], [3.901, 6.306, 19.623], [9.364, 0.289, 13.469], [6.495, 2.878, 19.784], [8.858, 4.693, 13.008], [9.074, 2.996, 19.878], [1.019, 5.784, 13.441], [2.45, 4.671, 18.117], [0.867, 8.093, 16.023], [3.194, 10.202, 15.918], [5.746, 9.715, 16.486], [7.333, 7.714, 15.174], [6.784, 9.929, 19.961], [6.853, 3.096, 15.82], [9.402, 10.288, 19.395], [-0.015, 3.935, 17.794], [3.285, 5.402, 15.735], [2.303, 7.623, 14.844], [4.072, 10.649, 17.329], [10.389, 8.7, 14.719], [0.354, 9.4, 17.288], [8.663, 10.328, 16.01], [3.735, 3.032, 19.965], [6.434, 3.152, 17.467], [9.457, 10.816, 17.477]]}, "run_times": ["melt and quench of 2 cells with the learned potential PET-MAD, 64 runs (172 atoms): 2,232 to 5,396 s each on 4 vCPUs (AMD EPYC, Intel Xeon).", "r²SCAN relaxation, 128 runs (172 atoms): 120 to 1,000 s each on 16 vCPUs (AMD EPYC, Intel Xeon).", "HSE06 single point, 4 runs (172 atoms): 479 to 562 s each on 16 vCPUs (AMD EPYC)."]}